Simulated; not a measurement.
{"formula": "RbBrO4", "space_group": "Pnma", "property": "large polarons", "method": {"name": "r²SCAN, by Fröhlich's model and Feynman's solution of it, from the band masses, the Born charges and the vibrations at Γ", "program": "dft", "known_error": "In our tests on six simple semiconductors and halides, the electrons' coupling lay within 20% of the value that follows from measurements in five (listed by Devreese, arXiv:cond-mat/0004497) and was half of it in CuCl (whose measured phonon we took from memory), and holes, edges of d or f bands and compounds of Pb, Bi or Po weren't tested."}, "notes": ["Spin–orbit coupling is left out. Where an edge is made of the levels of Br, other than s levels, it can change that carrier's mass severalfold, and the other values change with the mass.", "Masses are in electron masses, at the polar phonons' energy from each band edge, and α is the Fröhlich coupling. The model leaves out short-range forces, which can trap a carrier whatever its α.", "Here k is in the reciprocal vectors of the cell that is given.", "The remaining notes are on the crystal's structure and ground state.", "The gap in r²SCAN is typically 20 to 30% too narrow, by our tests."], "values": {"electron_frohlich_coupling": 6.6, "electron_polaron_binding_meV": null, "electron_polaron_mass_m_e": null, "hole_frohlich_coupling": null, "hole_polaron_binding_meV": null, "hole_polaron_mass_m_e": null, "mean_longitudinal_polar_phonon_meV": 20}, "structure": {"cell": {"a": 9.371, "b": 6.01, "c": 7.705}, "sites": [["Rb", "4c", 0.1782, 0.25, 0.1606], ["Br", "4c", 0.0725, 0.25, 0.6853], ["O", "4c", 0.2061, 0.25, 0.5515], ["O", "4c", 0.4225, 0.25, 0.9187], ["O", "8d", 0.0824, 0.0308, 0.8085]], "relaxed_in": "r²SCAN", "starting_structure": "a calculated one from the Materials Cloud three-dimensional crystals database, as copied in the data set Massive Atomic Diversity"}, "ground_state": {"method": "r²SCAN", "program": "dft", "energy_above_hull_meV_per_atom": 253, "magnetic_order": "none"}, "notes_on_the_results": {"notes": ["ε∞ is 2.34 and ε₀ is 5.80, and 1/ε∞ − 1/ε₀, as a mean over directions, is 0.253. The longitudinal polar modes that screen most lie between 7 and 113 meV. One mean stands for them only roughly.", "Electrons, at Γ: the conductivity mass is 0.79, and α uses ⟨√m⟩² = 0.79. Summed over the polar modes, α is 6.60, and with a mean phonon of 20 meV the length √(ħ/2mω) is 15.7 Å. The polaron is bound by 147 meV, and its mass is 8.5. The polaron's binding and mass count as no value, since so strongly coupled a carrier may well trap itself and hop, which a large polaron's model doesn't describe.", "Holes, at a point near k = (0, 0, 0.29): the conductivity mass is 0.69, and α uses ⟨√m⟩² = 9.8, over 2 bands. Summed over the polar modes, α is 23.01, and with a mean phonon of 20 meV the length √(ħ/2mω) is 4.5 Å. The polaron is bound by 1160 meV, and its mass is 58. With the band's anisotropy, the coupling is taken to add to the polaron's mass as α = 9.48 would in a round band. The bands' mixing, which is left out, would make the polaron heavier. By direction and band, the masses run from about 4.0 to 110 or more, so one mass stands for them only roughly. The polaron's binding and mass are unsure, since so strongly coupled a carrier may well trap itself and hop, which a large polaron's model doesn't describe. None of these numbers for the holes counts as a value, since in some directions their band turns back short of the energy at which its mass is fitted, which can make the conductivity mass several times too light, and since in r²SCAN another valley at the zone-boundary point k = (0.5, 0, 0.5), or a flat stretch of the band, lies within 0.05 eV of their edge, and the model leaves that out."]}, "run_times": {"this_property": ["r²SCAN DFPT Γ-point phonons, permittivity and Born charges with their ground state (24 atoms, 24 k-points, further k-points of its own for the field's response): 65 s on 16 vCPUs (Intel Xeon).", "r²SCAN single point with band energies, 4 runs (24 atoms, 24 k-points): from 7 s (bands at 25 k-points) to 23 s (bands at 56 k-points) on 16 vCPUs (Intel Xeon), summing to 59 s.", "r²SCAN single point with band energies (24 atoms, 24 k-points, bands at 11 k-points): 15 s on 4 vCPUs (Intel Xeon).", "Together these used 34 vCPU-minutes."]}}